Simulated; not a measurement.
{"formula": "Sr2SnAsP", "space_group": "P2_1/m", "property": "orbital make-up of the electronic states", "method": {"name": "r²SCAN+rVV10, with Löwdin's projections of the states", "program": "our DFT code", "known_error": "In our tests on 61 crystals, our DFT code and VASP agreed within 0.05 eV on a centre and 1 point on a share nine times in ten, but another choice of orbitals often changes a share by 10 to 60% of itself, and typically moves a centre by 0.1 eV, or by 0.3 for an early metal's d and 0.7 for a metal's p."}, "notes": ["Our DFT code projects the states on free atoms' orbitals, made orthogonal by Löwdin's method, and our own script averages over energy, so counts and shares are approximate.", "A shell's centre is the mean energy of the middle 80% of its filled states, over all its element's atoms, and its marks are the means around their 10% and 90% points. Its count includes its share of the bonds, so a formally empty shell has one too.", "Energies are from the valence-band top, and states are counted down to −17 eV. A shell may have gaps between its marks, so its centre is a mean and needn't be a level. Weight in a distant band can pull a mark far out, and the centre too.", "The shares of the highest filled and the lowest empty state are means over any states that are degenerate with them. Those within 0.3 eV can differ, since a flatter band nearby can outweigh that state.", "The rest of the states lies in shells that aren't named, such as most elements' outer s, or in no orbital, as between the atoms. Most metals' empty p shells aren't projected on, so their neighbours' counts and shares take in part of that weight.", "The empty d shell of Sr is projected on for the shares, and not for the counts.", "The d shell of Sr is wide enough to take in part of the neighbours' states, so its weight in the filled states can be too high.", "These states are calculated without spin–orbit coupling, which would split Sn 5p."], "caution": "The crystal's structure or ground state is in some doubt; see the notes after the results.", "values": {"filled_shells": {"Sn 5s": {"electrons_per_atom": 1.5, "centre_eV": -7.21, "lower_mark_eV": -11.1, "upper_mark_eV": -3.3}, "Sn 5p": {"electrons_per_atom": 2.6, "centre_eV": null, "lower_mark_eV": null, "upper_mark_eV": -1.0}, "As 4s": {"electrons_per_atom": 1.7, "centre_eV": -10.43, "lower_mark_eV": -11.3, "upper_mark_eV": -6.5}, "As 4p": {"electrons_per_atom": 4.2, "centre_eV": -2.11, "lower_mark_eV": -4.7, "upper_mark_eV": -0.7}, "P 3p": {"electrons_per_atom": 4.6, "centre_eV": -1.68, "lower_mark_eV": -3.4, "upper_mark_eV": -0.7}}, "shares_within_0.3_eV_of_the_valence_band_top_percent": {"As 4p": 38, "P 3p": 24, "Sr 4d": 15, "Sn 5p": 13, "Sn 5s": 4, "the rest": 5}, "shares_within_0.3_eV_of_the_conduction_band_bottom_percent": {"As 4p": 21, "Sn 5s": 20, "Sn 5p": 19, "Sr 4d": 12, "As 4s": 10, "P 3p": 5, "the rest": 13}, "shares_of_the_highest_filled_state_percent": {"As 4p": 33, "P 3p": 25, "Sr 4d": 18, "Sn 5p": 15, "Sn 5s": 5, "the rest": 4}, "shares_of_the_lowest_empty_state_percent": {"Sn 5s": 25, "As 4p": 20, "Sn 5p": 14, "Sr 4d": 14, "As 4s": 10, "P 3p": 4, "the rest": 12}}, "structure": {"cell": {"a": 6.763, "b": 4.283, "c": 10.916, "beta": 106.29}, "sites": [["Sr", "2e", 0.1838, 0.25, 0.3844], ["Sr", "2e", 0.7771, 0.25, 0.0197], ["Sn", "2e", 0.334, 0.25, 0.7642], ["As", "2e", 0.6866, 0.25, 0.391], ["P", "2e", 0.977, 0.25, 0.8144]], "relaxed_in": "r²SCAN+rVV10", "starting_structure": "a calculated one from the Alexandria database"}, "ground_state": {"method": "r²SCAN+rVV10", "program": "our DFT code", "energy_above_hull_meV_per_atom": 85, "magnetic_order": "none"}, "notes_on_the_results": {"notes": ["Part of Sn 5p lies far down, among the s bands, which pull its lower mark down to −8.8 eV, and can pull its centre too, which comes out at −3.04 eV, so neither is given as a value.", "The remaining notes are on the crystal's structure and ground state.", "At its size, the gap in r²SCAN+rVV10 is typically 20 to 40% too narrow, by our tests, and can be under half the real one."]}, "run_times": {"this_property": ["Our DFT code, r²SCAN+rVV10 single point with density of states, 2 runs (10 atoms, 105 k-points, 702-point k-mesh for the density of states): 31 to 33 s each on 16 vCPUs (AMD EPYC).", "Of these, the runs added for the analysis of the shells (methods run: r²SCAN+rVV10) used 8.8 vCPU-minutes.", "Of these, the runs added for the analysis of the band edges (methods run: r²SCAN+rVV10) used 8.3 vCPU-minutes.", "A calculation may also rest on runs that weren't added for it."]}}